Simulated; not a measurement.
{"property": "adsorption energy", "adsorbate": "Sn(tBu)(NMe2)3", "adsorbate_name": "(tert-butyl)tris(dimethylamido)tin", "adsorbate_formula": "C10H27N3Sn", "surface": "α-cristobalite SiO₂(101) with 4.9 single silanols per nm²", "series": ["Adsorption of compounds of Sn on α-cristobalite SiO₂(101) with 4.9 single silanols per nm², changing the ligands", "Adsorption of Sn(tBu)(NMe2)3 on the metals, nitrides and oxides that meet in selective deposition, changing the surface"], "definition": "The energy of the slab with one adsorbate, less those of the relaxed clean slab and the free adsorbate, so that a negative one means binding. It has no zero-point, thermal or spin–orbit term.", "method": "Plane-wave PAW DFT, with a dipole correction and Gaussian smearing of 0.01 eV, extrapolated to none. r²SCAN+rVV10 relaxed the slabs at a cutoff of 570 eV with the Γ point. rev-vdW-DF2, RPBE-D3, HSE06-D3 and ωB97M-V are self-consistent single points on those structures, at 510 eV (570 for ωB97M-V). D3 is the dftd3 library's, with zero damping for RPBE and Becke–Johnson damping for HSE06. The free adsorbate is in a box, at Γ, relaxed from a conformer that the learned potential OrbMol chose. The DFT code's cutoffs are the middle of a smooth edge, and its single points have its search for lower electronic states. The slab's runs have no spin, and that with the adsorbate was tested for a magnetic state.", "slab": "The slab was cut from the bulk crystal, with two sheets of tetrahedra. Its lowest layers are held at the bulk's places, and their cut bonds are capped with H. Its top was annealed with the learned potential PET-MAD-S 1.6, and r²SCAN+rVV10 then chose among several forms. Its cell has 64 O, 32 Si and 16 H, and one adsorbate on one side, which is 0.61 per nm².", "search": "The learned potential PET-MAD with D3 and another learned potential proposed poses from 240 starts and 48 further moves. DFT took a few steps in 10 trials, and went on to relax 4. The search was for the whole molecule, and didn't look for its reactions, whose products may lie much lower. Starts were put in contact, so a barrier may lie between the gas and a structure here.", "known_errors": "Against 14 measured energies of small molecules on hydroxylated silica, r²SCAN+rVV10 failed our check. It missed them by 0.51 eV on average (95% of their mean), mostly binding too strongly, and changes between like cases by 0.30 eV (326%). The other methods' errors in the energies were 83% in rev-vdW-DF2, 78% in RPBE-D3, 101% in HSE06-D3 and 93% in ωB97M-V. All but one of those cases set a powder against the best site of a small patch of glass, which has deep hollows and strained Si. They leave out additions across a Si–O bond, by a rule made after the first results. On quartz, the one crystal, r²SCAN+rVV10's error was 5%. None of those adsorbates had Sn. In 76 adsorptions of molecules on silicon and, less often, its oxide and nitride, mostly weak ones, the mean differences from our values corrected to CCSD(T) were 8% (0.05 eV) for r²SCAN+rVV10, 10% for rev-vdW-DF2, 12% for ωB97M-V, 15% for RPBE-D3 and 17% for HSE06-D3. In 70 random cases, two searches that were at least as thorough as this one differed by over 0.05 eV in five (by up to 1.2 eV, or about 50%), and in a sixth only one of them found a minimum with the molecule whole. So a lower structure is missed in a few per cent or more. In 25 cases, 1.3 to 2 times the area moved the energy by 0.02 eV on average (1%), and 0.19 at most. In 27 cases on nine crystalline faces, a slab half as thick again moved it by 0.01 eV on average (1%) and 0.08 at most, but on rutile TiO₂(110) the thickness moved it by up to 0.3 eV (12%).", "adsorption_energy_eV": {"r²SCAN+rVV10": -1.35, "rev-vdW-DF2": -1.24, "RPBE-D3": -1.23, "HSE06-D3": -1.32, "ωB97M-V": -1.24}, "agreement": "The 5 functionals agree on the sign. They span 0.12 eV, or 9% of r²SCAN+rVV10's value.", "log10_of_the_desorption_rate_per_s": {"about": "Only an estimate, which takes the binding energy for the barrier. Its prefactor of 1e16 per second is assumed, and could be off by two or three powers of ten. Each 0.1 eV of error in the energy is about another, and r²SCAN+rVV10 mostly binds too strongly, so the true rate is probably higher, and may lie outside the range. A reaction may come first.", "150 °C": {"r²SCAN+rVV10": 0, "range_over_the_functionals": [0, 1]}, "300 °C": {"r²SCAN+rVV10": 4, "range_over_the_functionals": [4, 5]}}, "in_r²SCAN+rVV10": {"geometry": {"about": "A bond here is a distance within 0.4 Å of the sum of two covalent radii, or 0.3 Å with H.", "binding": "No atom of it is within bonding distance of the surface. It accepts 2 hydrogen bonds.", "hydrogen_bonds_ang": [{"surface O–H···N": 1.59}, {"surface O–H···N": 1.66}], "height_of_its_lowest_N_over_the_outermost_O_ang": 1.66, "its_most_changed_bonds_free_and_adsorbed_ang": {"Sn–N": [[2.029, 2.089], [2.04, 2.082], [2.045, 2.049]], "C–N": [[1.445, 1.468], [1.447, 1.467], [1.445, 1.464], [1.448, 1.461]], "Sn–C": [[2.189, 2.2]]}, "largest_move_in_the_slab_but_for_H_ang": {"O": 0.37}, "shortest_distance_to_its_periodic_images_ang": 5.59}, "parts_of_the_energy_eV": {"straining_the_slab": 0.53, "straining_the_adsorbate": 0.2, "between_its_periodic_images_without_the_slab": -0.01, "joining_the_two_in_those_shapes": -2.07}, "rVV10's_term_within_the_whole_eV": -0.57, "bader_charges_e": {"net_on_the_adsorbate's_atoms": 0.18, "at_its_closest_bonds_before_and_after": {"surface H (which had bonds to 1 O)": [0.62, 0.62], "adsorbate N (which had bonds to 2 C and 1 Sn)": [-1.24, -1.22]}}, "dipole_of_the_free_adsorbate_debye": 1.26, "shift_of_the_vacuum_level_on_adsorption_eV": -0.83, "other_relaxed_structures": [{"binding": "No atom of it is within bonding distance of the surface. It accepts 2 hydrogen bonds.", "energy_from_the_same_zero_eV": -1.26}], "structure": {"about": "In Å, from the slab's nearest atom, with z along the outward normal.", "cell_ang": [[12.857, 0.0, 0.0], [-2.052, 12.692, 0.0], [0.0, 0.0, 32.0]], "adsorbate": ["Sn 0.77 0.40 2.50", "C 3.57 -0.69 3.04", "C 2.21 -1.26 2.63", "C 1.66 -2.15 3.75", "C 2.34 -2.04 1.33", "H 3.51 -0.08 3.96", "H 4.25 -1.52 3.25", "H 4.02 -0.08 2.25", "H 0.68 -2.57 3.50", "H 2.35 -3.00 3.89", "H 1.58 -1.62 4.70", "H 3.12 -2.80 1.45", "H 2.62 -1.40 0.50", "H 1.42 -2.55 1.06", "C -1.42 -1.43 1.38", "N -0.89 -0.07 1.32", "C -1.96 0.92 1.38", "H -1.97 -1.64 2.31", "H -0.62 -2.16 1.28", "H -2.12 -1.59 0.55", "H -1.54 1.93 1.32", "H -2.55 0.85 2.30", "H -2.64 0.79 0.53", "C 2.75 2.35 1.35", "N 1.35 2.27 1.78", "C 1.01 3.41 2.64", "H 3.00 1.50 0.72", "H 3.45 2.39 2.20", "H 2.90 3.26 0.76", "H 1.71 3.52 3.48", "H 0.00 3.30 3.05", "H 1.05 4.33 2.05", "C -1.11 0.07 4.86", "N -0.02 0.86 4.33", "C 0.89 1.28 5.37", "H -1.78 -0.25 4.07", "H -1.70 0.67 5.57", "H -0.77 -0.83 5.40", "H 1.30 0.44 5.95", "H 1.74 1.84 4.96", "H 0.38 1.95 6.09"], "nearest_atoms_of_the_slab": ["H 0.00 0.00 0.00", "H 0.70 2.87 0.37", "H 4.50 -0.82 -0.37", "H -1.71 3.30 -0.49", "O 4.53 0.15 -0.34", "O -3.33 -1.23 -1.68", "O 0.77 0.04 -0.69", "O 0.28 3.49 -0.31", "O 4.72 -3.13 -0.70", "O -2.65 3.27 -0.75", "O -2.14 1.10 -2.24", "O 3.27 1.74 -2.09", "O 1.52 -2.07 -2.16", "Si 4.62 0.91 -1.77", "O 2.09 5.07 -1.64", "H 5.63 -3.14 -0.38", "Si -2.92 2.51 -2.18", "O -4.88 -3.00 -0.35", "Si 0.68 -0.68 -2.11", "O -0.84 -1.13 -2.50", "Si 0.79 4.09 -1.71", "Si -2.29 -0.46 -2.66", "Si -4.58 -2.25 -1.77", "O 0.40 -4.45 -1.68", "H -4.62 -3.92 -0.28", "O -4.48 2.16 -2.38", "O 5.85 1.95 -1.70", "Si 1.43 -3.62 -2.60"]}}, "orbital_levels_from_the_vacuum_eV": {"about": "A thin slab's edges differ from a thick crystal's, and may be those of either face. An empty level within 1.2 eV of the vacuum is left out.", "r²SCAN+rVV10": {"clean_slab_over_the_whole_zone": {"highest_filled": -8.31, "lowest_empty": -1.59}, "free_adsorbate": {"highest_filled": -4.64}, "with_the_adsorbate_on_the_mesh": {"highest_filled": -4.87, "shares_of_those_on_the_adsorbate": [1.0]}}, "HSE06": {"clean_slab_over_the_whole_zone": {"highest_filled": -9.17, "lowest_empty": -1.4}, "free_adsorbate": {"highest_filled": -5.31}, "with_the_adsorbate_on_the_mesh": {"highest_filled": -5.52, "shares_of_those_on_the_adsorbate": [1.0]}}}, "runs_below": "They are those on the slab with its adsorbate, and any that ran out of memory. The references' had like inputs, and are left out with their warnings. The first steps were stopped after six on purpose, which the DFT code can call a failure.", "run_times": ["run in the DFT code that needed more memory, 3 runs: 44 to 118 s each on 8 vCPUs (AMD EPYC).", "relaxations with a learned potential, and not DFT (153 atoms): 67 s on one shared H100.", "search for poses with the learned potential PET-MAD-S 1.6.0 and D3 (153 atoms): 3,514 s on 16 vCPUs (AMD EPYC).", "r²SCAN+rVV10 first steps from several poses in the DFT code, 3 runs (153 atoms): 387 to 561 s each on 8 vCPUs (AMD EPYC).", "r²SCAN+rVV10 relaxation, 4 runs (153 atoms): 232 to 959 s each on 8 vCPUs (AMD EPYC, Intel Xeon).", "r²SCAN+rVV10 single point, 2 runs (153 atoms): 139 to 204 s each on 16 vCPUs (AMD EPYC).", "rev-vdW-DF2 and RPBE single points (153 atoms): 79 s on 8 vCPUs (Intel Xeon).", "HSE06 single point (153 atoms): 16 s on one H200.", "ωB97M-V single point (153 atoms): 26 s on one H200."]}